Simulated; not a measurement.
{"material": "amorphous DyTaO₄ on 4H-SiC", "family": "amorphous insulators on GaN and silicon carbide", "design": {"channel": "4H-SiC", "host": "Dy", "guest": "Ta", "share": 0.5, "nitrogen": 0}, "what": "band alignment of amorphous DyTaO₄ on 4H-SiC(0001)", "method": "The line-up is the mean of 10 stacks in r²SCAN, and the insulator's edges are the median of 6 vibrating cells in dielectric-dependent PBE0. All were quenched with the learned potential PET-MAD. The channel's edges are HSE06's, with spin–orbit coupling. The code is our DFT code, but for the channel's lattice and spin–orbit shift and the permittivity, which are VASP's. The interfaces are abrupt, with no interlayer. A stack has a gap if r²SCAN gives it over 0.3 eV at its one k-point. The others are averaged in, and the barriers are unsound if they are the majority. The optical permittivity is from r²SCAN in VASP.", "check_against_measurements": {"summary": "Barriers for holes were compared with 18 photoemission values from three groups, mostly of simple oxides on GaN. A change of insulator within one group's values was 0.63 eV off, against 1.03 eV for predicting no change, but among the metal oxides alone it was hardly better than predicting no change. Barriers for electrons failed the same check (1.6 eV off, no better than no change), and oxynitrides, the interface's own dipole and the other properties are unchecked.", "properties": {"barrier for holes": {"bar": "missed, with an error in a change of 0.63 eV, where 0.5 was allowed and predicting no change gives 1.03", "least_change_taken_as_resolved": "0.65 eV"}}, "failed": {"barrier for electrons": "an error in a change of 1.63 eV, against a bar of 0.50 and 1.60 for predicting no change"}}, "known_limit": "Against 12 measured cases on GaN and SiC, ten of this method's conduction edges were within about 0.8 eV, as often high as low. MgO's was about 3 eV too low, and that of an oxide of Al and Ti 1.5 eV too high. So a change in the barrier for electrons between insulators was no better than predicting none. Where our DFT code holds a lanthanide's 4f shell in the core, it uses pslibrary's PAW files with an added f projector. That projector was set by agreement with VASP, so a repeat in VASP isn't wholly independent.", "caveats": ["The learned potential treated Dy as Y. DFT has Dy with its 4f shell in the core, so the edges leave out any 4f levels.", "By our own rule, a cell is partly crystallised if its cations' strongest Bragg peak is over half a perfect crystal's. Glassy ones have 0.15 to 0.4 of it, and some lie between.", "The hybrid's gaps of these glasses can miss those of real films by about 2 eV either way. Silica's is 9.9 eV against a measured 8.9 (Afanas'ev and Stesmans, 2000), and MgO's barriers on GaN are 2.3 eV for holes and 0.1 for electrons, against a measured 1.2 and 2.8 (Supardan and colleagues, 2019)."], "percent_of_stacks_with_a_gap": 100.0, "channel_gap_ev": 3.137, "values": {"electron_barrier_ev": 0.363, "hole_barrier_ev": 2.337, "insulator_gap_ev": 5.837, "density_g_cm3": 7.959, "optical_permittivity": 3.927}, "standard_errors_of_sampling": {"electron_barrier_ev": 0.114, "hole_barrier_ev": 0.069, "insulator_gap_ev": 0.105, "density_g_cm3": 0.068, "optical_permittivity": 0.034}, "partly_crystallised_but_counted_with_the_rest": {"stacks": "0 of 10", "cells_of_the_glass": "0 of 6"}, "definitions": "The barrier for holes is the channel's valence edge less the insulator's, and that for electrons is the insulator's conduction edge less the channel's. By our own rule, the glass's valence edge passes over one filled level for every 20 anions, which in oxides usually puts it 0.2 to 0.7 eV under the highest, and with nitrogen can put it further. Its conduction edge passes over up to as many empty levels that are spread over fewer than ten atoms.", "run_times": ["r²SCAN and HSE06 on the channel's crystal in our DFT code (8 atoms): 8 s on 16 vCPUs (Intel Xeon).", "melt, quench and vibrations of the glass with PET-MAD, 6 runs (96 atoms): 1,437 to 1,904 s each on 4 vCPUs (AMD EPYC).", "r²SCAN relaxation of the glass in our DFT code, 6 runs (96 atoms): 170 to 428 s each on 16 vCPUs (AMD EPYC, Intel Xeon).", "levels of the glass in our DFT code, once with HSE06 and twice with dielectric-dependent PBE0, 6 runs (96 atoms): 178 to 987 s each on 16 vCPUs (AMD EPYC, Intel Xeon).", "melt and quench of the insulator on the channel with PET-MAD, 10 runs (270 atoms): 681 to 1,952 s each on 16 vCPUs (AMD EPYC, Intel Xeon).", "r²SCAN relaxation of the stack in our DFT code, 10 runs (366 atoms): 243 to 495 s each on 16 vCPUs (AMD EPYC, Intel Xeon)."]}